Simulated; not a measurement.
{"formula": "Ca2MgIn8", "space_group": "P4/mmm", "property": "orbital make-up of the electronic states", "method": {"name": "r²SCAN, with Löwdin's projections of the states", "program": "our DFT code", "known_error": "In our tests on 61 crystals, our DFT code and VASP agreed within 0.05 eV on a centre and 1 point on a share nine times in ten, but another choice of orbitals often changes a share by 10 to 60% of itself, and typically moves a centre by 0.1 eV, or by 0.3 for an early metal's d and 0.7 for a metal's p."}, "notes": ["Our DFT code projects the states on free atoms' orbitals, made orthogonal by Löwdin's method, and our own script averages over energy, so counts and shares are approximate.", "A shell's centre is the mean energy of the middle 80% of its filled states, over all its element's atoms, and its marks are the means around their 10% and 90% points. Its count includes its share of the bonds, so a formally empty shell has one too.", "Energies are from the Fermi level, and states are counted down to −17 eV. A shell may have gaps between its marks, so its centre is a mean and needn't be a level. Weight in a distant band can pull a mark far out, and the centre too.", "Densities of states are of both spins, and are converged to about 5%, except beside narrow peaks and in dips. Those at the Fermi level are averaged over about 0.1 eV, so beside a steep edge they take in its tail.", "The rest of the states lies in shells that aren't named, such as most elements' outer s, or in no orbital, as between the atoms. Most metals' empty p shells aren't projected on, so their neighbours' counts and shares take in part of that weight.", "The empty d shell of Ca is projected on for the shares, and not for the counts.", "The d shell of Ca is wide enough to take in part of the neighbours' states, so its weight at the Fermi level can be too high.", "These states are calculated without spin–orbit coupling, which would split In 5p."], "structure": {"cell": {"a": 4.871, "c": 12.107}, "sites": [["Ca", "2g", 0, 0, 0.316], ["Mg", "1a", 0, 0, 0], ["In", "2e", 0, 0.5, 0.5], ["In", "2h", 0.5, 0.5, 0.3096], ["In", "4i", 0, 0.5, 0.1356]], "relaxed_in": "r²SCAN", "starting_structure": "a calculated one from the Alexandria database"}, "values": {"filled_shells": {"In 5s": {"electrons_per_atom": 1.3, "centre_eV": -5.12, "lower_mark_eV": -8.0, "upper_mark_eV": -1.5}, "In 5p": {"electrons_per_atom": 2.2, "centre_eV": -2.72, "lower_mark_eV": -6.7, "upper_mark_eV": -0.5}}, "states_at_the_fermi_level_per_eV_per_atom": 0.43, "mean_states_per_eV_per_atom_in_ranges_from_the_fermi_level": {"−1.5 to 0 eV": 0.46, "−0.3 to 0 eV": 0.41, "0 to 0.3 eV": 0.42, "0 to 1.5 eV": 0.43}, "shares_at_the_fermi_level_percent": {"In 5p": 60, "In 5s": 20, "Ca 3d": 16, "the rest": 5}, "states_at_the_fermi_level_per_eV_per_atom_of_its_element": {"Ca 3d": 0.38, "In 5s": 0.12, "In 5p": 0.36}}, "ground_state": {"method": "r²SCAN", "program": "our DFT code", "energy_above_hull_meV_per_atom": 51, "magnetic_order": "none"}, "notes_on_the_results": {"notes": ["Within 1.5 eV of the Fermi level the density of states, per eV and atom and averaged over about 0.1 eV, is highest (0.55) at −1.30 eV. Within 1.5 eV of the Fermi level it is lowest (0.30) at +0.60 eV."]}, "run_times": {"this_property": ["Our DFT code, r²SCAN single point with density of states, 2 runs (11 atoms, 147 k-points, 1,176-point k-mesh for the density of states): 21 to 24 s each on 16 vCPUs (AMD EPYC).", "Of these, the runs added for the analysis of the shells (methods run: r²SCAN) used 6.4 vCPU-minutes.", "Of these, the runs added for the analysis of the Fermi level (methods run: r²SCAN) used 5.6 vCPU-minutes.", "A calculation may also rest on runs that weren't added for it."]}}